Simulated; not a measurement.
{"formula": "SrRuSb2", "space_group": "P4/nmm", "property": "Mössbauer parameters", "of": {"nucleus": "99Ru"}, "method": {"name": "r²SCAN+rVV10", "program": "dft", "known_error": "In our tests its isomer shifts missed 11 measured ones by 0.06 mm/s on average, of a range of 1.9."}, "notes": ["The parameters are for atoms at rest. Velocities are for the γ ray of 89.4 keV. The coupling is eQVzz, for the excited level's tabulated quadrupole moment Q of +231 mb (Stone, IAEA, INDC(NDS)-0833, 2021).", "The isomer shift is against Ru metal, from the density at the nucleus by a straight line that is fitted to the measured shifts of 11 sites. Four of those are complex ions, which we calculated in salts of our own choice. We haven't compared this nucleus's calculated couplings with measured ones.", "Spin–orbit coupling is left out, which can move the gradients at and beside Sb. In our tests it moved some heavy elements' by next to nothing, and Bi's in Bi₂Se₃ by over half."], "structure": {"origin_choice": 2, "cell": {"a": 4.387, "c": 10.895}, "sites": [["Sr", "2c", 0.25, 0.25, 0.253], ["Ru", "2a", 0.75, 0.25, 0], ["Sb", "2b", 0.75, 0.25, 0.5], ["Sb", "2c", 0.25, 0.25, 0.8734]], "relaxed_in": "r²SCAN+rVV10", "starting_structure": "a calculated one from the Alexandria database"}, "values": {"sites": {"Ru": {"isomer_shift_mm_per_s": -0.59, "quadrupole_coupling_mm_per_s": 0.21, "Vzz_1e21_V_per_m2": 2.75, "asymmetry": 0, "Vzz_axis": "along c"}}}, "ground_state": {"method": "r²SCAN+rVV10", "program": "dft", "energy_above_hull_meV_per_atom": 79, "magnetic_order": "none"}, "notes_on_the_results": {"notes": ["By Löwdin's projections, Ru's d orbitals hold 7.61 electrons, and dxy + dx²−y² − (dxz + dyz)/2 − dz² is −0.25, with z along the axis of Vzz. These counts move charge from anions to cations, so they compare only between sites with like neighbours, and to about 0.03 electron. A positive imbalance makes Vzz more positive, but uneven p orbitals, which aren't counted, often outweigh it."]}, "run_times": {"this_property": ["r²SCAN+rVV10 single point with electric field gradients, 2 runs (8 atoms): 11 s (968 k-points) and 14 s (1,960 k-points) on 16 vCPUs (AMD EPYC).", "r²SCAN+rVV10 single point (8 atoms, 432 k-points): 12 s on 4 vCPUs (AMD EPYC).", "Together these used 7.5 vCPU-minutes."]}}